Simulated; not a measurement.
{"formula": "Cd3In2F8", "space_group": "C2/m", "property": "effective masses", "method": {"name": "r²SCAN+rVV10 without spin–orbit coupling or phonons, as the bare bands' conductivity masses, averaged over each edge's carriers at 300 K", "program": "The DFT code and BoltzTraP2 26.3.1", "known_error": "In our tests against HSE06 with spin–orbit coupling, r²SCAN's mean masses were 8% off for the electrons of 12 semiconductors and 13% off for the holes of nine, which were mostly too light."}, "notes": ["The layers lie in the bc plane.", "A carrier's mass is the harmonic mean over directions.", "The distance to the next band is the least at one k-point, among the states within 0.1 eV of the edge.", "Coordinates of k are in the reciprocal axes of the conventional cell.", "The remaining notes are on the crystal's structure and ground state.", "The gap of a halide in r²SCAN+rVV10 is typically 25 to 35% too narrow, by our tests."], "structure": {"cell": {"a": 13.343, "b": 6.723, "c": 5.83, "beta": 109.74}, "sites": [["Cd", "2a", 0, 0, 0], ["Cd", "4h", 0, 0.2589, 0.5], ["In", "4i", 0.3026, 0, 0.8478], ["F", "4i", 0.0846, 0, 0.4002], ["F", "4i", 0.402, 0, 0.5778], ["F", "8j", 0.0871, 0.2522, 0.9007]], "relaxed_in": "r²SCAN+rVV10", "starting_structure": "a calculated one from the Alexandria database"}, "values": {"electron_mass_mₑ": 0.61, "electron_masses_by_direction_mₑ": {"at 10° from the normal to the bc plane": 0.35, "at 10° from c": 0.83, "along b": 1.3}, "electron_mass_within_layers_mₑ": 0.97, "electron_density_of_states_mass_mₑ": 0.74, "effective_density_of_conduction_states_at_300_K_per_cm3": 1.6e+19, "conduction_bottom_at": "zone-boundary point k = (1, 0, 0)", "distance_to_the_next_conduction_band_eV": 1.79, "hole_mass_mₑ": 2.0, "hole_masses_by_direction_mₑ": {"at 4° from [10−1]": 1.6, "along b": 2.0, "at 23° from the normal to the ab plane": 2.9}, "hole_mass_within_layers_mₑ": 2.0, "hole_density_of_states_mass_mₑ": 3.0, "effective_density_of_valence_states_at_300_K_per_cm3": 1.3e+20, "valence_top_at": "near k = (0.3, 0, 0.2)", "distance_to_the_next_valence_band_eV": 0.67}, "ground_state": {"method": "r²SCAN+rVV10", "program": "dft", "energy_above_hull_meV_per_atom": 127, "magnetic_order": "none"}, "run_times": {"this_property": ["r²SCAN+rVV10 single point with band energies, 5 runs (13 atoms, 48 k-points): from 9 s (bands at 67 k-points) to 20 s (bands at 320 k-points) on 16 vCPUs (Intel Xeon), summing to 66 s.", "r²SCAN+rVV10 single point with band energies (13 atoms, 48 k-points, bands at 1 k-point): 13 s on 4 vCPUs (Intel Xeon).", "BoltzTraP2, band interpolation and Boltzmann transport (13 atoms, 3 bands, 581 irreducible k-points): 5 s on 4 vCPUs (AMD EPYC).", "Together these used 19 vCPU-minutes."]}}